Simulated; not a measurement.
{"formula": "AgIn6Sn", "space_group": "P-1", "property": "electric field gradients and quadrupole couplings", "method": {"name": "r²SCAN", "program": "dft", "known_error": "In our tests on 74 crystals, 83 quadrupole couplings of various elements lay typically 10% from the measured ones, and within 25% four times in five, though small ones can be far off."}, "notes": ["The gradients are for atoms at rest. Vzz is the tensor's principal value of largest size. A coupling is the size of eQVzz/h, for the isotope's tabulated quadrupole moment Q (Stone, IAEA, INDC(NDS)-0833, 2021). A site's number counts its element's sites in the structure's order.", "Spin–orbit coupling is left out, which can move the gradients at and beside In and Sn. In our tests it moved some heavy elements' by next to nothing, and Bi's in Bi₂Se₃ by over half.", "The remaining notes are on the crystal's structure and ground state.", "r²SCAN puts grey tin, the reference for Sn, about 0.1 eV per atom too far below white tin, the metal (against the real difference in Mehl et al., arXiv:2010.07168). So a metal's formation energy can be about 0.1 eV too high for each Sn atom, as our fit to measured intermetallics also finds, with a wide scatter. That changes its energy above the hull only where elemental Sn is a competing phase."], "caution": "Some of these results are doubtful; see the notes after them.", "structure": {"cell": {"a": 4.684, "b": 7.492, "c": 7.442, "alpha": 63.22, "beta": 73.3, "gamma": 72.32}, "sites": [["Ag", "1a", 0, 0, 0], ["In", "2i", 0.1248, 0.5447, 0.1996], ["In", "2i", 0.2241, 0.7897, 0.727], ["In", "2i", 0.4154, 0.95, 0.2448], ["Sn", "1h", 0.5, 0.5, 0.5]], "relaxed_in": "r²SCAN", "starting_structure": "a calculated one from the Alexandria database"}, "values": {"sites": {"Ag": {"Vzz_1e21_V_per_m2": -2.79, "asymmetry": 0.71}, "In1": {"Vzz_1e21_V_per_m2": 3.89, "asymmetry": 0.73, "Vzz_axis": "at 62° to its shortest bond (to Ag)", "isotope": "115In", "quadrupole_coupling_size_MHz": 72.5, "highest_NQR_line_MHz": 11.6}, "In2": {"Vzz_1e21_V_per_m2": -4.55, "asymmetry": 0.78, "Vzz_axis": "along its bonds to Ag and Sn", "isotope": "115In", "quadrupole_coupling_size_MHz": 85.0, "highest_NQR_line_MHz": 13.4}, "In3": {"Vzz_1e21_V_per_m2": -5.77, "asymmetry": 1.0, "isotope": "115In", "quadrupole_coupling_size_MHz": 108, "highest_NQR_line_MHz": 16.4}, "Sn": {"Vzz_1e21_V_per_m2": 12.1, "asymmetry": 0.28}}}, "ground_state": {"method": "r²SCAN", "program": "dft", "energy_above_hull_meV_per_atom": 60, "magnetic_order": "none"}, "notes_on_the_results": {"notes": ["By Löwdin's projections, In1's p orbital along the axis of Vzz holds 0.53 electrons, and the two across it 0.57 each on average; In2's p orbital along the axis of Vzz holds 0.68 electrons, and the two across it 0.62 each on average; In3's p orbital along the axis of Vzz holds 0.71 electrons, and the two across it 0.60 each on average. These counts move charge from anions to cations, so they compare only between sites with like neighbours, and to about 0.03 electron. In our tests an imbalance of under 0.2 electron followed the gradient poorly.", "At Ag and Sn, a coarser mesh of k-points may change the gradient by up to a quarter, or by 0.04 × 10²¹ V/m² where it is small.", "Where the asymmetry is near 1, Vzz's sign and axis say little."]}, "run_times": {"this_property": ["r²SCAN single point with electric field gradients, 2 runs (8 atoms): 40 s (864 k-points) and 91 s (1,980 k-points) on 16 vCPUs (Intel Xeon).", "r²SCAN single point (8 atoms, 480 k-points): 35 s on 16 vCPUs (Intel Xeon).", "Together these used 44 vCPU-minutes."]}}